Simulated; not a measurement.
{"formula": "Ca2Al3Si4", "space_group": "Cmc2_1", "property": "surface energy and work function", "of": {"face": "(0 0 1)", "terminations": ["Al, with Al at 0.26 Å and Al at 0.44 Å beneath it as cut", "Ca, with 2 Si at 0.99 Å beneath it as cut"]}, "method": {"name": "r²SCAN on a slab", "program": "dft", "known_error": "In our r²SCAN tests, work functions were 0.2 eV too low on average and up to 0.7 (37 faces of 16 crystals), and five elements' mean surface energies within 21% of measurement; compounds' are untested."}, "notes": ["The surface stress is rough: in our test on one face of a metal, it went from 0.8 to 1.9 N/m with the mesh and the thickness.", "The cut breaks 14.1 Al–Si (2.59 to 2.69 Å), 14.1 Ca–Al (3.18 to 3.43 Å), 14.1 Ca–Si (3.13 to 3.26 Å) and 2.4 Ca–Ca (3.48 Å) bonds per nm², for the two new faces together.", "The slab's two sides differ, so its energy and stress are their means, and any pair of numbers is in the order of the terminations.", "The slab is bare and stoichiometric. A learned potential (PET-OMat) chose its cut and starting positions, from which r²SCAN relaxed it, with its middle held. A reconstruction may have been missed, and no other thickness was tried."], "structure": {"cell": {"a": 5.743, "b": 14.795, "c": 7.904}, "sites": [["Ca", "4a", 0, 0.1386, 0], ["Ca", "4a", 0, 0.352, 0.1853], ["Al", "4a", 0, 0.0701, 0.592], ["Al", "4a", 0, 0.2556, 0.5592], ["Al", "4a", 0, 0.4462, 0.5367], ["Si", "8b", 0.2155, 0.3119, 0.8295], ["Si", "8b", 0.2327, 0.0244, 0.3105]], "relaxed_in": "r²SCAN", "starting_structure": "a measured one from the Crystallography Open Database", "slab": {"atoms": 36, "thickness_A": 15.8, "surface_cell": {"a": 5.74, "b": 7.94, "gamma": 111.2}}}, "values": {"mean_surface_energy_J_per_m2": 0.79, "work_function_eV": [3.95, 2.6], "mean_tensile_surface_stress_averaged_over_directions_N_per_m": 1.6, "outer_atoms_move_out_from_slab_middle_A": [{"Al": -0.05}, {"Ca": -0.09}]}, "ground_state": {"method": "r²SCAN", "program": "dft", "energy_above_hull_meV_per_atom": 194, "magnetic_order": "none"}, "notes_on_the_results": {"notes": ["Another cut of this face gives 0.79 J/m², as the mean of its two sides."]}, "run_times": {"this_property": ["The learned potential PET-OMat, first guess at the structure, which DFT may not use (18 atoms): 10 s on 4 vCPUs (AMD EPYC).", "The learned potential PET-OMat, screening and relaxations of candidate slabs, 3 runs (at most 112 atoms): from 2.0 min (1 face) to 6.2 min (13 faces) on 16 vCPUs (AMD EPYC), summing to 11 min.", "r²SCAN relaxation in a fixed cell, 6 runs (cell with vacuum): from 26 s (36 atoms, 35 k-points, 7 steps) to 3.2 min (90 atoms, 12 k-points, 7 steps) on 16 vCPUs (AMD EPYC), summing to 9.8 min.", "r²SCAN single point, 10 runs: from 28 s (18 atoms, 900 k-points) to 2.6 min (90 atoms, 24 k-points, cell with vacuum) on 16 vCPUs (AMD EPYC), summing to 13 min.", "Together these used 9.0 vCPU-hours.", "These runs were for 6 cuts of its faces together."]}}